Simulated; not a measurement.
{"formula": "Si", "space_group": "P6_3/mmc", "property": "point defect", "of": {"defect": "P on Si's site"}, "method": {"name": "HSE06 supercell at one k-point, with the atoms held where r²SCAN left them after a search in PBEsol, and corrected for its size", "program": "VASP 6.6.1, with our DFT code for the band gap and the permittivities, and pydefect 0.10.1 for the correction", "known_error": "Twenty donors' levels were 0.13 eV from measured ones on average, but the eight deeper than 0.1 eV were 0.3 off and the worst 1.2."}, "notes": ["Charges from +1 to −1 were calculated, in a supercell of 48 atoms whose images lie 9.9 Å apart. There, at one mean-value k-point, away from Γ, VASP relaxed nine defect structures with PBEsol, and then, with r²SCAN, the best at each charge that the defect held. A relaxation stops, often at its first step in the second functional, once it is predicted to gain under 4 meV more in the first or 8 meV in the second, and that gain is counted. One that runs out of steps may have up to 50 meV left. The size correction (after Kumagai and Oba) uses a static permittivity of 11.4 to 12.3 by axis.", "Only the nearest neighbours are listed, so longer bonds may be left out.", "A shallow level's depth isn't the hybrid's own, since the model takes its mass and permittivity from the study in r²SCAN."], "caution": "Some of these results are doubtful; see the notes after them.", "values": {"host_band_gap_eV": 0.97, "stable_charges": [1, 0], "transition_levels": [{"charges": "+1/0", "above_valence_band_eV": 0.94, "below_conduction_band_eV": 0.03, "kind": "shallow donor"}]}, "measured": ["Measured on Si (Fd-3m): defect level above the valence band 1.056 eV (for P, donor).", "Measured on Si (Fd-3m): defect level below the conduction band 0.044 eV (for P, shallow donor).", "Measured on Si (diamond, Fd-3m): defect level below the conduction band 0.044 eV (for P, donor)."], "structure": {"cell": {"a": 3.833, "c": 6.341}, "sites": [["Si", "4f", "1/3", "2/3", 0.0631]], "relaxed_in": "r²SCAN", "starting_structure": "a calculated one from the Materials Project"}, "ground_state": {"method": "r²SCAN", "program": "our DFT code", "energy_above_hull_meV_per_atom": 13, "magnetic_order": "none"}, "notes_on_the_results": {"notes": ["VASP then ran HSE06 on two of the defect's structures and on the perfect cell, with the atoms held. Those are the states that were stable in r²SCAN or might become so, and the hybrid hasn't tested any other charge. The valence-band top is the perfect cell's highest level, moved by r²SCAN's step from its k-point to the true top, and the gap of 1.0 eV is HSE06's by our DFT code.", "As the Fermi level rises through the gap, the defect's charge goes from +1 to 0. (+1/0) is shallow: no deeper state of its electron was found, and a hydrogen-like model with a calculated band mass of 0.28 free-electron masses binds it by roughly 0.028 eV. No negative state was found to be stable in the gap.", "Counting from the valence-band top, the study from r²SCAN's energies, in the same gap, has (+1/0) shallow, about 0.028 eV from the conduction-band bottom by a hydrogen-like model.", "At a charge of +1, it has 4 Si at 2.33 to 2.36 Å, where Si had 4 Si at 2.36 Å.", "At a charge of −1 the extra electrons spread widely from each of the search's usual starting structures that settled in PBEsol, whose conduction band lies too low. So four distorted starting structures were relaxed again at a k-point where that band lies 0.17 eV higher. None gave a settled structure with those electrons localised in the gap. A DX centre isn't ruled out.", "The remaining notes are on the crystal's structure and ground state.", "Another structure of this formula, a measured one (COD 4104917) in space group Fd-3m, lies 13 meV per atom below the crystal.", "At its size, the gap in r²SCAN is typically 20 to 40% too narrow, by our tests, and can be under half the real one."]}, "run_times": {"this_property": ["Our DFT code, r²SCAN single point (4 atoms, 144 k-points): 10 s on 4 vCPUs (Intel Xeon).", "Our DFT code, HSE06 single point with band energies (4 atoms, 245 k-points, bands at 2 k-points): 12 s on 16 vCPUs (AMD EPYC).", "Our DFT code, r²SCAN single point with band energies (4 atoms, 320 k-points, bands at 4 k-points): 13 s on 4 vCPUs (Intel Xeon).", "Our DFT code, r²SCAN DFPT Γ-point phonons, permittivity and Born charges with their ground state (4 atoms, 320 k-points, 1,568-point k-mesh for the density and further k-points of its own for the field's response): 2.9 min on 4 vCPUs (Intel Xeon).", "pydefect, finite-size charge corrections, 9 runs: 2 to 3 s each on 4 vCPUs, summing to 19 s.", "Its runs, timed or not, include those on the perfect crystal, and the semilocal search for the defect's structures."]}}